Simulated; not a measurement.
{"formula": "Ag2HgGeSe2S2", "space_group": "C2", "property": "spontaneous polarisation and its reversal", "method": {"name": "r²SCAN+rVV10, with a search for a non-polar structure from which the Berry phase could be followed, at 0 K", "program": "The DFT code, with our own scripts for that search", "known_error": "The error of these figures isn't known, since our tests against measurement counted no such run."}, "notes": ["Of six far references that were found, DFT was given only the two that a learned potential, PET-OMat, chose after relaxing each itself. No value here is the potential's.", "References were sought only in the crystal's primitive cell. An antipolar order that needs a larger cell wasn't tried, and could lie far lower, even below the crystal.", "The search can miss a real ferroelectric, as in our tests it did NaNO₂, which reverses by turning its groups.", "Spin–orbit coupling, which the path leaves out, may narrow the gap along it, and if it closes the gap the polarisation doesn't hold.", "The remaining notes are on the crystal's structure and ground state.", "r²SCAN+rVV10 puts Cu's and Ag's filled d levels too high, so such a compound's gap is typically 0.6 to 1.1 eV too narrow, and can close."], "caution": "Some of these results are doubtful; see the notes after them.", "structure": {"cell": {"a": 12.978, "b": 5.687, "c": 5.764, "beta": 115.45}, "sites": [["Ag", "4c", 0.2427, 0, 0.2915], ["Hg", "2a", 0, 0.3998, 0], ["Ge", "2b", 0, 0.9313, 0.5], ["Se", "4c", 0.1313, 0.1796, 0.829], ["S", "4c", 0.1072, 0.7241, 0.3598]], "relaxed_in": "r²SCAN+rVV10", "starting_structure": "a calculated one from the Open Quantum Materials Database"}, "values": {"spontaneous_polarisation_μC_per_cm2": null, "switching_barrier_upper_bound_meV_per_atom": null, "polar_well_depth_upper_bound_meV_per_atom": null, "ideal_switching_field_upper_bound_MV_per_cm": null}, "ground_state": {"method": "r²SCAN+rVV10", "program": "dft", "energy_above_hull_meV_per_atom": 21, "magnetic_order": "none"}, "notes_on_the_results": {"notes": ["This run failed a check, so its figures are only in these notes, as calculated, and aren't given as values. The non-polar structure that was found is so distant that, without a firm path to it, it says little of the polar well.", "No firm polarisation or barrier is given. The reference is a non-polar structure halfway to the reversed crystal, but it has no gap, or one under 0.15 eV, in r²SCAN+rVV10 (whose gaps are usually too narrow). Followed across the little gap that is left, its path gives a polarisation of 67.4 μC/cm² along +b and a barrier of 392 meV per atom, which are too unsure to be given as values. Each atom is taken straight to a nearby place of its kind in the reversed copy, so routes on which a group turns far, and most on which layers slide, aren't tried.", "Relaxed with its symmetry held, the reference has space group C2/m, and came out 392 meV per atom above the crystal.", "With its own axes and origin, it has a = 13.728 Å, b = 5.01 Å, c = 6.38 Å and beta = 104.14°, with Ag at 4e (0.25, 0.25, 0), Hg at 2c (0, 0, 0.5), Ge at 2b (0, 0.5, 0), Se at 4i (0.1003, 0, 0.2247) and S at 4i (0.3916, 0, 0.2148).", "Another reference, in space group Immm, lies 432 meV per atom above the crystal. It gives no polarisation, since it has no gap, or one under 0.15 eV, in r²SCAN+rVV10 (whose gaps are usually too narrow).", "The reference lies so high that it says little of how firmly the crystal is polar, and no depth is given for the polar well.", "The search found only far references, which take a large shear, or a shift of over 1.2 Å for some atom or 0.56 Å as a root mean square. A real crystal may well not switch by so long a route.", "A path with a barrier of over 300 meV per atom doesn't show that a field could reverse the crystal.", "The remaining notes are on the crystal's structure and ground state.", "The crystal's relaxation moved far from the starting structure."]}, "run_times": {"this_property": ["The learned potential PET-OMat, screening of polarisation-switching paths (8 atoms, 6 paths): 21 s on 4 vCPUs (AMD EPYC).", "r²SCAN+rVV10 relaxation, 5 runs (8 atoms): from 12 s (120 k-points, 11 steps) to 22 s (96 k-points, 14 steps) on 16 vCPUs (AMD EPYC), summing to 86 s.", "r²SCAN+rVV10 single point (8 atoms, 200 k-points): 21 s on 4 vCPUs (AMD EPYC).", "r²SCAN+rVV10 single point with band energies (8 atoms, 120 k-points, bands at 194 k-points): 10 s on 16 vCPUs (AMD EPYC).", "r²SCAN+rVV10 single point with band energies, 3 runs (8 atoms, 120 k-points): from 13 s (bands at 10 k-points) to 19 s (bands at 24 k-points) on 4 vCPUs (AMD EPYC), summing to 49 s.", "r²SCAN+rVV10 single point with Berry-phase polarisation, 10 runs (8 atoms, 294 k-points): 10 to 18 s each on 16 vCPUs (AMD EPYC), summing to 2.3 min.", "Together these used 68 vCPU-minutes."]}}